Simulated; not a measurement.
{"formula": "HfO2", "space_group": "Pca2_1", "property": "point defect", "of": {"defect": "Sr on Hf's site"}, "method": {"name": "r²SCAN supercell at one k-point, searched from several starting structures in PBEsol, corrected for its size, and set against HSE06's band edges", "program": "VASP 6.6.1, with our DFT code for the band edges and the permittivity, and pydefect 0.10.1 for the correction", "known_error": "This sort of defect wasn't checked systematically, but donors' levels deeper than 0.1 eV were 0.4 eV from measured ones on average, and anion vacancies' 0.6 eV; formation energies were 0.5 eV off for Schottky and Frenkel pairs, nearly all in halides, and a like calculation of neutral oxygen vacancies was 0.8 eV off."}, "notes": ["Charges from +2 to −2 were calculated, in a supercell of 96 atoms whose images lie 10.5 Å apart. There, at one mean-value k-point, away from Γ, VASP relaxed 49 defect structures with PBEsol, and then, with r²SCAN, the best at each charge that the defect held. A relaxation stops, often at its first step in the second functional, once it is predicted to gain under 4 meV more in the first or 8 meV in the second, and that gain is counted. One that runs out of steps may have up to 50 meV left. The size correction (after Kumagai and Oba) uses a static permittivity of 19 to 24 by axis.", "The band edges are HSE06's, by our DFT code, 6.1 eV apart. Aligned by the mean electrostatic potential, HSE06's valence-band top lies 0.71 eV below r²SCAN's, and its conduction-band bottom 0.47 eV above r²SCAN's, whose gap is 4.90 eV with the supercell's settings. These values leave out spin–orbit coupling, which narrows the ground state's gap by 0.05 eV. Unless it is said below, a deep level stays put while those edges move, so its depth changes by that edge's shift.", "This Sr has no valence electron left to give once the defect's charge is −2, so at +2 the further holes are on the host's atoms, some of which may have formed a new bond. Only the nearest neighbours are listed, so longer bonds may be left out.", "The remaining notes are on the crystal's structure and ground state.", "The gap in r²SCAN is typically 20 to 30% too narrow, by our tests."], "caution": "Some of these results are doubtful; see the notes after them.", "structure": {"cell": {"a": 5.247, "b": 5.031, "c": 5.06}, "sites": [["Hf", "4a", 0.0325, 0.233, 0], ["O", "4a", 0.133, 0.43, 0.3602], ["O", "4a", 0.2321, 0.9611, 0.7499]], "relaxed_in": "r²SCAN", "starting_structure": "a calculated one from the Materials Project"}, "values": {"stable_charges": null, "transition_levels": null}, "ground_state": {"method": "r²SCAN", "program": "our DFT code", "energy_above_hull_meV_per_atom": 20, "magnetic_order": "none"}, "notes_on_the_results": {"notes": ["The defect's levels aren't settled, since at a charge of +2 and +1 a run didn't finish or didn't settle.", "The study goes on without counting those runs of the defect, so none of the numbers below is settled. As the Fermi level rises through the gap, the defect's charge goes from +2 to −1, then −2. (+2/−1) isn't settled: at a charge of +1, a state that holds its electron may be missing. Whatever that state's energy, the charges +2 and 0 cross 0.87 eV above the valence-band top and 5.21 eV below the conduction-band bottom. (−1/−2) lies 1.37 eV above the valence-band top and 4.71 eV below the conduction-band bottom: its hole traps itself on a pair of O that were 2.40 Å apart. That comes from the closed shell's own orbital, counted from the band edge, which avoids the self-interaction that spreads such a carrier. This level moves with that edge, so HSE06's shift is no part of its depth.", "At a charge of −2, it has 7 O at 2.25 to 2.46 Å, where Hf had 7 O at 2.03 to 2.24 Å. At a charge of +2, it has 8 O at 2.38 to 2.67 Å, where Hf had 7 O at 2.03 to 2.24 Å, and lies 0.6 Å off the site, and 2 O atoms have moved 0.9 to 1.0 Å off their sites. At a charge of −1 the defect has the trapped hole. It is shared by two O, which close from 2.40 to 2.10 Å and hold 51% and 28% of its orbital.", "Formation energy, not settled: 0.82 eV with the Fermi level in mid-gap (3.64 eV at the valence-band top and −5.27 eV at the conduction-band bottom), under the conditions of growth that favour the defect most, with chemical potentials, counted from the elements at 0 K, of −5.92 eV for Sr and −9.14 eV for Hf, in equilibrium with O₂ gas at 1000 K and 1 bar and solid Sr₂Hf₇O₁₆ from the Materials Project. Where the energy is below zero, the defect would form until it had moved the Fermi level.", "At a charge of −1 the defect can capture an electron from the conduction-band bottom, which frees 4.71 eV. Its luminescence isn't settled, since its levels aren't, so these numbers are only for information. The atoms then move, by 3.1 amu^½ Å in mass-weighted distance, and give 1.38 eV to phonons, so the emission peaks at 3.33 eV. Of that relaxation, 0.28 eV is the correction for the cell's size, mostly for the ions' polarisation beyond it. The motion and its forces are only those within the cell. By the forces that set off that motion, the phonons' mean energy is 66 meV, and so the Huang–Rhys factor is 21. That makes the band 0.71 eV wide at half its height in the cold, and 0.77 eV at 300 K. The two states' parabolas cross 2.0 eV up, which is the classical barrier to capture without light. Any error in HSE06's gap passes into these energies.", "At a charge of +2 and +1 at least one starting structure didn't settle, or rearranged the whole cell, and is left out.", "These further numbers aren't settled. A state at a charge of +1 isn't counted, since this method can't put a further, loosely held hole on the same footing as the trapped first one. If it is counted, then by r²SCAN's own states, at +2, +1, 0, −1 and −2, without the trapped one, (+2/−1) lies 0.70 eV above the valence-band top, and the metastable (+2/+1) lies 0.81 eV above the valence-band top.", "The remaining notes are on the crystal's structure and ground state.", "The crystal lies 20 meV per atom above another structure of this formula, a measured one (COD 1528988) in space group P2_1/c."]}, "run_times": {"this_property": ["Our DFT code, r²SCAN single point (12 atoms, 96 k-points): 13 s on 4 vCPUs (AMD EPYC).", "Our DFT code, HSE06 single point with band energies (12 atoms, 36 k-points, bands at 10 k-points): 60 s on 16 vCPUs (AMD EPYC).", "Our DFT code, r²SCAN single point with band energies (12 atoms, 128 k-points, bands at 4 k-points): 17 s on 4 vCPUs (AMD EPYC).", "Our DFT code, r²SCAN DFPT Γ-point phonons, permittivity and Born charges with their ground state (12 atoms, 96 k-points, further k-points of its own for the field's response): 32 s on 16 vCPUs (AMD EPYC).", "pydefect, finite-size charge corrections, 40 runs: 2 to 5 s each on 4 vCPUs, summing to 1.9 min.", "Its runs, timed or not, include those on the perfect crystal, and any on an element, but not those behind its hull of competing phases."]}}